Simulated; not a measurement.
{"formula": "SrSc4In5", "space_group": "P4/mmm", "property": "electric field gradients and quadrupole couplings", "method": {"name": "r²SCAN", "program": "dft", "known_error": "In our tests on 74 crystals, 83 quadrupole couplings of various elements lay typically 10% from the measured ones, and within 25% four times in five, though small ones can be far off."}, "notes": ["The gradients are for atoms at rest. Vzz is the tensor's principal value of largest size. A coupling is the size of eQVzz/h, for the isotope's tabulated quadrupole moment Q (Stone, IAEA, INDC(NDS)-0833, 2021). A site's number counts its element's sites in the structure's order.", "Spin–orbit coupling is left out, which can move the gradients at and beside In. In our tests it moved some heavy elements' by next to nothing, and Bi's in Bi₂Se₃ by over half."], "caution": "Some of these results are doubtful; see the notes after them.", "structure": {"cell": {"a": 3.645, "c": 18.253}, "sites": [["Sr", "1a", 0, 0, 0], ["Sc", "2g", 0, 0, 0.2199], ["Sc", "2g", 0, 0, 0.4068], ["In", "1d", 0.5, 0.5, 0.5], ["In", "2h", 0.5, 0.5, 0.1275], ["In", "2h", 0.5, 0.5, 0.3137]], "relaxed_in": "r²SCAN", "starting_structure": "a calculated one from the Alexandria database"}, "values": {"sites": {"Sr": {"Vzz_1e21_V_per_m2": -3.12, "asymmetry": 0.0, "isotope": "87Sr", "quadrupole_coupling_size_MHz": 23.0, "highest_NQR_line_MHz": 3.83}, "Sc1": {"Vzz_1e21_V_per_m2": 0.8, "asymmetry": 0.0, "isotope": "45Sc", "quadrupole_coupling_size_MHz": 4.25, "highest_NQR_line_MHz": 0.912}, "Sc2": {"Vzz_1e21_V_per_m2": -0.54, "asymmetry": 0.0, "isotope": "45Sc", "quadrupole_coupling_size_MHz": 2.88, "highest_NQR_line_MHz": 0.617}, "In1": {"Vzz_1e21_V_per_m2": 0.8, "asymmetry": 0.0, "Vzz_axis": "along c (towards a neighbouring In)", "isotope": "115In", "quadrupole_coupling_size_MHz": 14.8, "highest_NQR_line_MHz": 2.47}, "In2": {"Vzz_1e21_V_per_m2": -2.47, "asymmetry": 0.0, "Vzz_axis": "along c (towards a neighbouring In)", "isotope": "115In", "quadrupole_coupling_size_MHz": 46.1, "highest_NQR_line_MHz": 7.69}, "In3": {"Vzz_1e21_V_per_m2": 2.13, "asymmetry": 0.0, "Vzz_axis": "along c (towards a neighbouring In)", "isotope": "115In", "quadrupole_coupling_size_MHz": 39.8, "highest_NQR_line_MHz": 6.63}}}, "ground_state": {"method": "r²SCAN", "program": "dft", "energy_above_hull_meV_per_atom": 54, "magnetic_order": "none"}, "notes_on_the_results": {"notes": ["By Löwdin's projections, In1's p orbital along the axis of Vzz holds 0.82 electrons, and the two across it 0.85 each on average; In2's p orbital along the axis of Vzz holds 0.81 electrons, and the two across it 0.77 each on average; In3's p orbital along the axis of Vzz holds 0.80 electrons, and the two across it 0.85 each on average. These counts move charge from anions to cations, so they compare only between sites with like neighbours, and to about 0.03 electron. In our tests an imbalance of under 0.2 electron followed the gradient poorly.", "At Sr, Sc1 and Sc2, a coarser mesh of k-points may change the gradient by up to a quarter, or by 0.04 × 10²¹ V/m² where it is small."]}, "run_times": {"this_property": ["r²SCAN single point with electric field gradients, 2 runs (10 atoms): 10 s (784 k-points) and 14 s (1,734 k-points) on 16 vCPUs (AMD EPYC).", "r²SCAN single point (10 atoms, 392 k-points): 28 s on 4 vCPUs (AMD EPYC).", "Together these used 8.3 vCPU-minutes."]}}